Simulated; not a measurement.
{"formula": "Mn(SO4)F", "space_group": "P-1", "property": "magnetocrystalline anisotropy and orbital moments", "method": {"name": "r²SCAN with spin–orbit coupling, in the projected form, by second variation, without the spins' canting", "program": "dft", "known_error": "Our tests hardly cover such a crystal, and so don't give its error. r²SCAN has no unique form for spins that can tilt. On 60 random magnets with small cells, in the DFT code but with older PAW data and coarser k-meshes, the spin–orbit part in its multicollinear form, which we trust less, differed from the projected form's by a median of 21%, and had the other sign for 6."}, "notes": ["The anisotropy field is 2K/M, the magnetic hardness is √(K/μ₀M²), and the bound on the energy product is for a coercivity as large as that field.", "The anisotropy is for 0 K, and includes the dipolar energy. We haven't tested the orbital moments against measurements.", "An element's sites are numbered as they come in the structure.", "The remaining notes are on the crystal's structure and ground state.", "In our tests on oxides, the gap in r²SCAN with a U missed measured ones by 0.5 eV on average, and was about as often too wide as too narrow.", "r²SCAN+U can choose the wrong magnetic order, or give one to a crystal that really has none."], "caution": "Some of these results are doubtful; see the notes after them.", "values": {"anisotropy_constant_MJ_per_m3": 0.38, "anisotropy_energy_meV_per_magnetic_atom": 0.2, "easy_axis": "[0.30 1 0.29]", "hard_axis": "[1 −0.10 0.39]", "direction_is_clear_of_the_known_error": null, "anisotropy_field_T": 1.8, "magnetic_hardness_parameter": 1.27, "bound_on_the_energy_product_kJ_per_m3": 59, "spin_magnetisation_T": 0.54, "orbital_moments_μB": {"spins along [0.30 1 0.29]": {"Mn1": -0.014, "Mn2": -0.02}, "spins along [−0.44 0.13 1]": {"Mn1": -0.017, "Mn2": -0.006}}}, "structure": {"cell": {"a": 5.035, "b": 5.305, "c": 7.36, "alpha": 110.17, "beta": 109.55, "gamma": 92.02}, "sites": [["Mn", "1a", 0, 0, 0], ["Mn", "1h", 0.5, 0.5, 0.5], ["S", "2i", 0.1357, 0.4305, 0.7559], ["O", "2i", 0.1595, 0.2888, 0.8954], ["O", "2i", 0.1511, 0.6536, 0.4141], ["O", "2i", 0.2023, 0.73, 0.8685], ["O", "2i", 0.354, 0.3525, 0.6594], ["F", "2i", 0.3161, 0.1382, 0.2426]], "relaxed_in": "r²SCAN+U (U = 1.7 eV on Mn)", "starting_structure": "a guess, made by putting other elements into another crystal's structure, and relaxing or resizing it with learned potentials"}, "ground_state": {"method": "r²SCAN+U", "program": "dft", "energy_above_hull_meV_per_atom": 0, "magnetic_order": "ferromagnetic"}, "notes_on_the_results": {"notes": ["These values may be far off, even in sign, since it is an insulator whose Mn has 4 of one spin's d orbitals, and none of the other's, over 80% full.", "Spin–orbit coupling is added to the collinear state by second variation. In r²SCAN the spin moments within atomic spheres are Mn1 3.29, Mn2 3.35, F 0.06 μB. This calculation leaves out the U, so its moments and gap differ from the ground state's. Without spin–orbit coupling, and on a rough k-mesh, the gap is about 1.0 eV.", "The easiest direction comes out as [0.30 1 0.29]. Spins along [−0.44 0.13 1] cost 0.204 meV per magnetic atom more, and along [1 −0.10 0.39], the hardest, 0.355. The barrier between the first two is K = 0.381 MJ/m³, to within about 0.001 from the k-points and their smearing. In our tests on insulators semilocal functionals have missed by as much as this K, so which direction is easiest is in some doubt.", "In meV per magnetic atom, the energy along [−0.44 0.13 1] less that along [0.30 1 0.29] is made of +0.191 from spin–orbit coupling in second variation and +0.013 from the dipolar fields between the atoms (without a sample's shape). Half the change in each element's spin–orbit energy is Mn +0.202, S −0.001, O −0.005, F −0.004. That splits what two elements cause together equally between them, and would add up to the first part if second order were exact.", "Orbital moments are means over a site's atoms, projected on orthogonalised (Löwdin) atomic orbitals, in second variation, and positive where parallel to the atom's spin.", "The dipolar part is summed over the spin density of the run without spin–orbit coupling. It leaves out each atom's field on itself, taking an atom to be all the points that lie nearest to it. With touching spheres as the atoms, it would be +0.015 meV per magnetic atom, in place of +0.013.", "In its projected form, r²SCAN sees the spin density only along the direction that is being tested, so a tilt of the spins away from that direction has no exchange field. Symmetry lets the spins cant when they lie along some of these directions. The projected form leaves out the energy of that canting, which can exceed the whole anisotropy, and reverse its sign. Second variation in the multicollinear form, which includes canting but can also give an ion a false anisotropy, above all one of spin ½, would make the whole energy along [−0.44 0.13 1] less that along [0.30 1 0.29] +0.237 meV per magnetic atom, in place of +0.204.", "The finest k-mesh has 600 points, with a smearing of 0.05 eV. The directions are compared by their free energies at that smearing. The PAW data and the cutoff, of 627 eV, are the defaults of the DFT code.", "The remaining notes are on the crystal's structure and ground state.", "The crystal's relaxation moved far from the starting structure."]}, "run_times": {"this_property": ["r²SCAN single point (14 atoms, 75 k-points, spin-polarised): 24 s on 4 vCPUs (Intel Xeon).", "NumPy and SciPy, dipolar sum over the spin density: 11 s on 4 vCPUs (Intel Xeon).", "r²SCAN single point with force-theorem magnetic anisotropy, continued from the converged state, 2 runs (14 atoms, 75 k-points, 600-point k-mesh for the non-self-consistent bands, spin-polarised): 4.4 to 5.5 min each on 4 vCPUs (Intel Xeon).", "Together these used 42 vCPU-minutes."]}}